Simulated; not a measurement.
{"formula": "MgFe2NiC", "space_group": "P4/mmm", "property": "plasma frequency and Fermi velocity", "method": {"name": "r²SCAN", "program": "The DFT code and BoltzTraP2 26.3.1", "known_error": "In our tests on 28 metals, its plasma frequencies missed the measured ones by 13% in the median and were mostly too high, most of all in the magnets Fe and FeSn, at 1.7 and 2.6 times the measured."}, "notes": ["BoltzTraP2 interpolated the bands from 765 irreducible k-points. The sums over the Fermi surface are at 300 K, without spin–orbit coupling, averaged over magnetic domains. The plasma frequency is Drude's, unscreened. All electrons are taken to have one mean free path λ, which isn't calculated. Correlations that make electrons heavier are left out.", "These are the figures of the magnetic order that is given, and can change much with that order.", "The remaining notes are on the crystal's structure and ground state.", "r²SCAN puts the magnetic metals Cr, Fe and Co too low in energy beside many of their compounds, so one that has been made can seem unstable, most of all where that element is among its competing phases.", "r²SCAN can give a metal moments that are too large, or that the real one lacks, and can choose the wrong order."], "caution": "The crystal's structure or ground state is in some doubt; see the notes after the results.", "values": {"plasma_frequency_eV": 2.78, "rms_fermi_velocity_1e5_m_per_s": 3.0, "resistivity_times_mean_free_path_1e-16_ohm_m2": 20.5, "lowest_plasma_frequency_eV": 2.71, "highest_plasma_frequency_eV": 2.92, "resistivity_times_mean_free_path_along_best_axis_1e-16_ohm_m2": 18.3, "resistivity_times_mean_free_path_along_worst_axis_1e-16_ohm_m2": 21.8}, "structure": {"cell": {"a": 3.857, "c": 3.859}, "sites": [["Mg", "1a", 0, 0, 0], ["Fe", "2e", 0, 0.5, 0.5], ["Ni", "1c", 0.5, 0.5, 0], ["C", "1d", 0.5, 0.5, 0.5]], "relaxed_in": "r²SCAN", "starting_structure": "a calculated one from the Alexandria database"}, "ground_state": {"method": "r²SCAN", "program": "dft", "energy_above_hull_meV_per_atom": 122, "magnetic_order": "antiferromagnetic"}, "notes_on_the_results": {"notes": ["The plasma frequency is 2.71 eV in the ab plane and 2.92 along c, with a root mean square of 2.78. On their own k-mesh, these sums have 0.38 states per eV and atom at the Fermi level.", "The resistivity times λ is 21.8 × 10⁻¹⁶ Ω m² in the ab plane and 18.3 along c, with a harmonic mean of 20.5.", "The remaining notes are on the crystal's structure and ground state.", "In its magnetic order, a distortion strains the crystal by up to 2.6%, which is averaged out in the structure that is given."]}, "run_times": {"this_property": ["r²SCAN single point with band energies, 6 runs (10 atoms, 756 k-points, spin-polarised): from 13 s (bands at 382 k-points) to 30 s (bands at 320 k-points) on 16 vCPUs, summing to 1.9 min.", "BoltzTraP2, band interpolation and Boltzmann transport, 3 runs (10 atoms): from 4 s (10 bands, 125 irreducible k-points) to 9 s (12 bands, 765 irreducible k-points) on 4 vCPUs (AMD EPYC), summing to 18 s.", "Together these used 32 vCPU-minutes."]}}